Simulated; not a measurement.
{"formula": "V4O7F5", "space_group": "P1", "property": "orbital make-up of the electronic states", "method": {"name": "r²SCAN+U (U = 1 eV on V), with Löwdin's projections of the states", "program": "our DFT code", "known_error": "In our tests on eleven compounds of Cr to Ni, VASP's U, which acts on other orbitals than our DFT code's, gave the d states 1 to 9 points more of the valence edge, in one made the lowest empty state another band's, and moved the d states' centre up by up to 0.4 eV and the anion's p down by up to 0.6 in the five where those were compared, while another choice of orbitals often changes a share by 10 to 60% of itself."}, "notes": ["Our DFT code projects the states on free atoms' orbitals, made orthogonal by Löwdin's method, and our own script averages over energy, so counts and shares are approximate.", "A shell's centre is the mean energy of the middle 80% of its filled states, over all its element's atoms, and its marks are the means around their 10% and 90% points. Its count includes its share of the bonds, so a formally empty shell has one too.", "What a shell has below the lowest energy that is counted, as in the 2s bands of N, O and F, is left out, so its count can be short.", "Energies are from the valence-band top, and states are counted down to −12 eV. A shell may have gaps between its marks, so its centre is a mean and needn't be a level. Weight in a distant band can pull a mark far out, and the centre too.", "The U lowers the filled states of the shell that it acts on and raises the empty ones, so these figures depend on its size.", "The shares of the highest filled and the lowest empty state are means over any states that are degenerate with them. Those within 0.3 eV can differ, since a flatter band nearby can outweigh that state.", "The rest of the states lies in shells that aren't named, such as most elements' outer s, or in no orbital, as between the atoms. Most metals' empty p shells aren't projected on, so their neighbours' counts and shares take in part of that weight.", "The remaining notes are on the crystal's structure and ground state.", "r²SCAN+U can choose the wrong magnetic order, or give one to a crystal that really has none.", "A U can give moments to a compound with one d electron that really has none, as it does the metal SrVO₃, and VO₂, whose ions really pair."], "caution": "The crystal's structure or ground state is in some doubt; see the notes after the results.", "structure": {"cell": {"a": 5.148, "b": 5.251, "c": 8.936, "alpha": 72.91, "beta": 90.06, "gamma": 61.37}, "sites": [["V", "1a", 0, 0, 0], ["V", "1a", 0.2091, 0.4792, 0.7506], ["V", "1a", 0.4517, 0.9634, 0.5052], ["V", "1a", 0.7478, 0.4568, 0.2634], ["O", "1a", 0.1032, 0.2657, 0.3568], ["O", "1a", 0.1027, 0.2623, 0.9322], ["O", "1a", 0.1437, 0.774, 0.8975], ["O", "1a", 0.2545, 0.2643, 0.646], ["O", "1a", 0.3068, 0.7564, 0.6053], ["O", "1a", 0.6392, 0.7778, 0.3905], ["O", "1a", 0.7495, 0.2635, 0.1524], ["F", "1a", 0.277, 0.7589, 0.1864], ["F", "1a", 0.602, 0.2807, 0.4309], ["F", "1a", 0.6152, 0.2565, 0.8666], ["F", "1a", 0.7683, 0.7691, 0.1082], ["F", "1a", 0.7858, 0.7835, 0.6757]], "relaxed_in": "r²SCAN+U (U = 1 eV on V)", "starting_structure": "a calculated one from the Materials Project"}, "values": {"filled_shells": {"V 3d": {"electrons_per_atom": 2.8, "centre_eV": -4.38, "lower_mark_eV": -6.3, "upper_mark_eV": -1.5}, "O 2p": {"electrons_per_atom": 4.6, "centre_eV": -3.45, "lower_mark_eV": -5.6, "upper_mark_eV": -1.7}, "F 2p": {"electrons_per_atom": 5.6, "centre_eV": -4.76, "lower_mark_eV": -6.5, "upper_mark_eV": -2.8}}, "shares_within_0.3_eV_of_the_valence_band_top_percent": {"V 3d": 84, "F 2p": 8, "O 2p": 7, "the rest": 1}, "shares_within_0.3_eV_of_the_conduction_band_bottom_percent": {"V 3d": 77, "O 2p": 16, "F 2p": 5, "the rest": 2}, "shares_of_the_highest_filled_state_percent": {"V 3d": 82, "O 2p": 9, "F 2p": 8, "the rest": 1}, "shares_of_the_lowest_empty_state_percent": {"V 3d": 81, "O 2p": 13, "F 2p": 3, "the rest": 3}}, "ground_state": {"method": "r²SCAN+U", "program": "our DFT code", "energy_above_hull_meV_per_atom": 15, "magnetic_order": "antiferromagnetic"}, "notes_on_the_results": {"notes": ["The remaining notes are on the crystal's structure and ground state.", "The electrons with a U may settle in several states, and this is the lowest that a search found in this cell."]}, "run_times": {"this_property": ["Our DFT code, r²SCAN+U single point with density of states (32 atoms, 45 k-points, 539-point k-mesh for the density of states, spin-polarised): 9.4 min on 16 vCPUs (Intel Xeon)."]}}